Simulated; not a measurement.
{"series": "A molecule breaks one of a surface atom's bonds (the etchant: H₂O₂; the proton's relay: none; the surface: Si(100)-(2×1), with one H on each dimer atom; the site: 1; the bond: to *O (a back bond); the atom's end groups: H; the atom's bonds to the solid: 3)", "what_changes": "the O atoms in its back bonds", "about": "These values are gathered from the members' own records, and the series may have further members that aren't given here. A pair of members is compared in the methods that have both. The methods disagree on it if two put it in opposite orders, each by more than any stated margin, and it's otherwise too close to tell if one is within that margin. Signs are counted likewise. A percentage is null where the mean size is within the margin. Agreement between methods doesn't show that they're right.", "quantities": [{"quantity": "the reaction energy, in eV", "methods_and_checks": ["Plane-wave PAW DFT on slabs in VASP 6.6.1, with no zero-point terms. A learned potential proposed the structures, r²SCAN+rVV10 converged them, and any other method is a single point on those. Where 17 saddles from the same search were set against experiments, mostly for small molecules on silicon and metals, r²SCAN+rVV10's energy from the gas was off by 0.38 eV on average (70% of their mean size), and too low in 16. Against seven measured activation energies of eliminations from silanes, halodisilanes and germanes in the gas, r²SCAN+rVV10 with zero-point terms was off by 0.18 eV on average (8%), and missed our mark on the changes between like reactions (0.28 eV off, or about 100% of their mean size). On those molecules ωB97M-V (7%) and CCSD(T) (5%) met our marks. The highest step of one atom's removal didn't predict the measured activation energies of eight whole etches of Si and SiO₂, and missed our mark. Three of those, all by halogens or their atoms, had a stage for which no path to a stable product was found, and the other five were off by 0.8 eV on average (about 80%). These checks, and any counts of repeated searches, are from calculations in our DFT code, another code. The quickest 26 of 28 steps that were searched afresh in both codes had the same sort of outcome, though in one a search found only a part of the path. Their r²SCAN+rVV10 barriers and other energies differed by a mean 0.018 eV (under 2%), and by at most 0.05 eV but for two reaction energies (0.13 and 0.28 eV), whose searches probably found different products. The other 2 weren't compared. RPBE has no dispersion term, so can put a state that dispersion binds, as it does a large adsorbed molecule, far too high. The methods' agreement is therefore also counted without it."], "members": [{"member": "1", "note": "Its own record lists a doubt. A search for the etchant's first reaction there has a record of its own.", "r²SCAN+rVV10": 0.29, "HSE06-D3(BJ)": 0.44, "rev-vdW-DF2": 0.27, "RPBE": 0.95}, {"member": "2", "note": "Its own record lists a doubt. A search for the etchant's first reaction there has a record of its own.", "r²SCAN+rVV10": -0.39, "HSE06-D3(BJ)": -0.17, "rev-vdW-DF2": -0.42, "RPBE": 0.3}], "agreement": {"margin": 0.03, "all methods but RPBE": {"on_each_member's_sign": {"agree": 2, "disagree": 0}, "on_each_pair's_order": {"agree": 1, "disagree": 0}}, "all methods": {"on_each_member's_sign": {"agree": 1, "disagree": 1}, "on_each_pair's_order": {"agree": 1, "disagree": 0}}, "HSE06-D3(BJ) against r²SCAN+rVV10": {"on_each_member's_sign": {"agree": 2, "disagree": 0}, "on_each_pair's_order": {"agree": 1, "disagree": 0}, "mean_difference": 0.185, "mean_absolute_difference_as_percent_of_the_mean_size": 54.4, "mean_absolute_difference_in_changes_between_members_as_percent_of_their_mean_size": 10.3}, "rev-vdW-DF2 against r²SCAN+rVV10": {"on_each_member's_sign": {"agree": 2, "disagree": 0}, "on_each_pair's_order": {"agree": 1, "disagree": 0}, "mean_difference": -0.025, "mean_absolute_difference_as_percent_of_the_mean_size": 7.4, "mean_absolute_difference_in_changes_between_members_as_percent_of_their_mean_size": 1.5}, "RPBE against r²SCAN+rVV10": {"on_each_member's_sign": {"agree": 1, "disagree": 1}, "on_each_pair's_order": {"agree": 1, "disagree": 0}, "mean_difference": 0.675, "mean_absolute_difference_as_percent_of_the_mean_size": 198.5, "mean_absolute_difference_in_changes_between_members_as_percent_of_their_mean_size": 4.4}}}]}